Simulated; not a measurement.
{"formula": "Hf3Ni7As4", "space_group": "C2/m", "property": "relaxed structure and formation energy", "method": {"name": "r²SCAN", "program": "dft", "known_error": "On compounds other than oxides and halides in our tests, it missed measured formation enthalpies by 0.06 eV per atom and volumes by 1.6% on average. Its competing phases and elements may have used any of our builds. Put on one zero, their energies agreed within 0.13 meV per atom in nine of ten, but about one magnetic run in fifty ended in another state."}, "notes": ["A learned potential took the relaxation's first steps, and DFT finished it. No distortion of lower symmetry was looked for, except any that an order of spins or orbitals brings, so the crystal may be unstable against one.", "The values with spin–orbit coupling rest on a further run, with no atom moved. All the others leave it out.", "The hull is built from a list of measured and predicted phases of these elements, in the same method. Most of those were relaxed by a learned potential and then loosely by DFT, which in a few left the potential's cell as it was.", "In our tests the cohesive energies of 22 transition metals missed by 0.4 eV per atom on average, and a compound carries its elements' errors in proportion.", "The states at the Fermi level are averaged over about 0.1 eV.", "A label such as Hf1 counts that element's sites, in the structure's order.", "The formation energy is relative to hcp Hf, ferromagnetic fcc Ni and black As (not its usual form).", "Our list of phases has no other structure of this formula, so none was compared."], "values": {"formation_energy_eV_per_atom": -0.669, "energy_above_hull_meV_per_atom": 0, "cohesive_energy_eV_per_atom": 5.18, "band_gap_eV": 0.0, "states_at_fermi_level_per_eV_per_atom": 0.44, "unenhanced_sommerfeld_coefficient_mJ_per_K2_per_mol_of_atoms": 1.03, "density_g_per_cm3": 10.79, "volume_Å3_per_atom": 13.7, "magnetic_order": "none", "formation_energy_with_spin_orbit_eV_per_atom": -0.667, "band_gap_with_spin_orbit_eV": 0.0, "states_at_fermi_level_with_spin_orbit_per_eV_per_atom": 0.44, "dimensions_of_bonding": 3, "is_polar": false, "nearest_neighbours_Å": {"Ni–As": 2.33, "Hf–Ni": 2.65, "Hf–As": 2.74}, "neighbours": {"Hf1": "6 As (2 at 2.74 and 4 at 2.80 Å), 10 Ni (2 at 3.07, 4 at 3.18 and 4 at 3.19 Å) and 4 Hf (2 at 3.76 and 2 at 3.78 Å) [HfAs₆ octahedron, angles 85 to 95°]", "Hf2": "10 Ni at 2.65 to 2.98 Å and 4 As (2 at 2.78 and 2 at 2.81 Å) [1 more As at 3.47 Å]", "Ni1": "2 As at 2.33 Å (180° apart), 6 Ni (4 at 2.63 and 2 at 2.71 Å) and 4 Hf at 2.78 Å", "Ni2": "3 As (2 at 2.40 and 1 at 2.43 Å), 5 Ni (2 at 2.57, 1 at 2.71 and 2 at 2.79 Å) and 4 Hf (2 at 2.74, 1 at 2.89 and 1 at 3.07 Å) [1 more As at 3.15 Å]", "Ni3": "4 As (3 at 2.34 and 1 at 2.37 Å), 3 Ni (1 at 2.60 and 2 at 2.74 Å) and 5 Hf (2 at 2.94, 1 at 2.98 and 2 at 3.19 Å) [NiAs₄ tetrahedron, angles 106 to 113°]", "Ni4": "3 As (1 at 2.35 and 2 at 2.36 Å), 5 Ni (2 at 2.57, 1 at 2.60 and 2 at 2.63 Å) and 4 Hf (1 at 2.65, 1 at 2.82 and 2 at 3.18 Å)", "As1": "6 Ni at 2.33 to 2.37 Å and 3 Hf (1 at 2.74 and 2 at 2.81 Å)", "As2": "5 Ni at 2.34 to 2.43 Å and 4 Hf (2 at 2.78 and 2 at 2.80 Å)"}, "lowest_mixture_of_other_formulas": [{"formula": "Hf2Ni3As3", "space_group": "Pnma", "share_of_atoms": 0.508, "formation_energy_eV_per_atom": -0.76, "structure_is_from": "the Materials Project"}, {"formula": "HfNi4As2", "space_group": "P4_2/mnm", "share_of_atoms": 0.333, "formation_energy_eV_per_atom": -0.506, "structure_is_from": "the Materials Project"}, {"formula": "HfNi3", "space_group": "R-3m", "share_of_atoms": 0.159, "formation_energy_eV_per_atom": -0.498, "structure_is_from": "the Materials Project"}], "energy_above_that_mixture_meV_per_atom": -35}, "structure": {"cell": {"a": 14.226, "b": 3.777, "c": 8.76, "beta": 125.44}, "sites": [["Hf", "2a", 0, 0, 0], ["Hf", "4i", 0.3241, 0, 0.3315], ["Ni", "2c", 0, 0, 0.5], ["Ni", "4i", 0.162, 0, 0.4293], ["Ni", "4i", 0.3123, 0, 0.9803], ["Ni", "4i", 0.4883, 0, 0.6969], ["As", "4i", 0.1097, 0, 0.8267], ["As", "4i", 0.3408, 0, 0.7425]], "relaxed_in": "r²SCAN", "before_relaxation": {"source": "a guess, made by putting other elements into another crystal's structure, and relaxing or resizing it with learned potentials", "space_group": "C2/m", "cell": {"a": 14.207, "b": 3.782, "c": 8.724, "beta": 125.33}, "sites": [["Hf", "2a", 0, 0, 0], ["Hf", "4i", 0.3223, 0, 0.3277], ["Ni", "2c", 0, 0, 0.5], ["Ni", "4i", 0.1614, 0, 0.4325], ["Ni", "4i", 0.3115, 0, 0.9801], ["Ni", "4i", 0.4879, 0, 0.6939], ["As", "4i", 0.1094, 0, 0.8272], ["As", "4i", 0.3419, 0, 0.7431]]}}, "notes_on_the_results": {"notes": ["Through its 6 As, Hf1 shares edges with 4 Hf and 10 Ni, and corners with 8 Hf (Hf–As–Hf 137 to 145°) and 12 Ni. Through its 4 As, Hf2 shares edges with 3 Hf and 5 Ni, and corners with 4 Hf (Hf–As–Hf 137 to 145°) and 12 Ni. Through its 2 to 4 As, each Ni shares edges with 0 to 5 Hf and 0 to 3 Ni, and corners with 3 to 8 Hf and 8 to 13 Ni (Ni–As–Ni 66 to 154°).", "The relaxed crystal is itself among the listed phases, one built by analogy with a form of Hf₃Ni₇P₄.", "No lower state came from starting with parallel or opposed spins."]}, "run_times": {"relaxation_and_ground_state": ["The learned potential PET-OMat, first guess at the structure, which DFT may not use (14 atoms): 7 s on 4 vCPUs (Intel Xeon).", "r²SCAN single point, 2 runs (14 atoms): 21 s (160 k-points, light settings) and 24 s (48 k-points, spin-polarised) on 4 vCPUs (AMD EPYC).", "r²SCAN single point, 9 runs (14 atoms): from 14 s to 24 s (both of those: 160 k-points, spin-polarised, light settings) on 16 vCPUs (AMD EPYC), summing to 2.7 min.", "r²SCAN relaxation (14 atoms, 225 k-points, 5 steps): 18 s on 16 vCPUs (AMD EPYC).", "r²SCAN single point with band energies (14 atoms, 288 k-points, bands at 315 k-points): 33 s on 16 vCPUs (AMD EPYC).", "r²SCAN single point with density of states (14 atoms, 108 k-points, 864-point k-mesh for the density of states): 24 s on 16 vCPUs (AMD EPYC).", "r²SCAN+SOC single point with density of states (14 atoms, 108 k-points, 864-point k-mesh for the density of states): 96 s on 16 vCPUs (AMD EPYC).", "Together these used 93 vCPU-minutes."]}}